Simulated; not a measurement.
{"formula": "GdTa6Cl18", "space_group": "R-3", "property": "electric field gradients and quadrupole couplings", "method": {"name": "r²SCAN+rVV10", "program": "dft", "known_error": "In our tests on 74 crystals, none a known magnet or with a U, 83 quadrupole couplings lay typically 10% from the measured ones, but small ones can be far off, and in four salts with nearly degenerate d orbitals Fe's Mössbauer splittings were mostly 1.6 to 3 times too large."}, "notes": ["The gradients are for atoms at rest. Vzz is the tensor's principal value of largest size. A coupling is the size of eQVzz/h, for the isotope's tabulated quadrupole moment Q (Stone, IAEA, INDC(NDS)-0833, 2021). A site's number counts its element's sites in the structure's order.", "Spin–orbit coupling is left out, which can move the gradients at and beside Gd and Ta. In our tests it moved some heavy elements' by next to nothing, and Bi's in Bi₂Se₃ by over half.", "The gradient at Gd is less sure than the known error says: in our tests on three metals, Gd's was 0.4 to 1.6 times the measured one.", "The gradients are those of the magnetic state, whose order, uneven filling of the orbitals or slight distortion can give a site a gradient or an asymmetry that the structure's symmetry forbids. Where it makes a site's atoms differ, the largest is given. An NQR line leaves out the hyperfine field of that order, which would split it.", "The remaining notes are on the crystal's structure and ground state.", "r²SCAN+rVV10 can choose the wrong magnetic order, or give one to a crystal that really has none."], "caution": "The crystal's structure or ground state is in some doubt; see the notes after the results.", "structure": {"cell": {"a": 9.24, "c": 25.341}, "sites": [["Gd", "3a", 0, 0, 0], ["Ta", "18f", 0.0391, 0.1977, 0.5468], ["Cl", "18f", 0.033, 0.2515, 0.9393], ["Cl", "18f", 0.0569, 0.2472, 0.1672], ["Cl", "18f", 0.0457, 0.2324, 0.39]], "relaxed_in": "r²SCAN+rVV10", "starting_structure": "a guess, made by putting other elements into another crystal's structure, and relaxing or resizing it with learned potentials"}, "values": {"sites": {"Gd": {"Vzz_1e21_V_per_m2": -1.88, "asymmetry": 0.0, "isotope": "155Gd", "quadrupole_coupling_size_MHz": 57.8, "highest_NQR_line_MHz": 28.9}, "Ta": {"Vzz_1e21_V_per_m2": -16.3, "asymmetry": 0.01, "isotope": "181Ta", "quadrupole_coupling_size_MHz": 1250, "highest_NQR_line_MHz": 268}, "Cl1": {"Vzz_1e21_V_per_m2": 10.8, "asymmetry": 0.28, "Vzz_axis": "towards a neighbouring Ta", "isotope": "35Cl", "quadrupole_coupling_size_MHz": 21.3, "highest_NQR_line_MHz": 10.8}, "Cl2": {"Vzz_1e21_V_per_m2": -8.32, "asymmetry": 0.59, "Vzz_axis": "at 89° to its shortest bond (to Ta)", "isotope": "35Cl", "quadrupole_coupling_size_MHz": 16.4, "highest_NQR_line_MHz": 8.69}, "Cl3": {"Vzz_1e21_V_per_m2": -8.3, "asymmetry": 0.58, "Vzz_axis": "at 90° to its shortest bond (to Ta)", "isotope": "35Cl", "quadrupole_coupling_size_MHz": 16.4, "highest_NQR_line_MHz": 8.64}}}, "ground_state": {"method": "r²SCAN+rVV10", "program": "dft", "energy_above_hull_meV_per_atom": 0, "magnetic_order": "ferromagnetic", "kind_of_order_is_decided_in_this_method": false}, "notes_on_the_results": {"notes": ["By Löwdin's projections, Cl1's p orbital along the axis of Vzz holds 1.71 electrons, and the two across it 1.89 each on average; Cl2's p orbital along the axis of Vzz holds 1.85 electrons, and the two across it 1.71 each on average; Cl3's p orbital along the axis of Vzz holds 1.85 electrons, and the two across it 1.71 each on average. These counts move charge from anions to cations, so they compare only between sites with like neighbours, and to about 0.03 electron. In our tests an imbalance of under 0.2 electron followed the gradient poorly.", "The remaining notes are on the crystal's structure and ground state.", "The magnetic order is undecided, since the lowest states are too close to rank with confidence. The spins lie 9.2 Å or more apart and hardly couple, so they would be paramagnetic at all but the lowest temperatures.", "In r²SCAN+rVV10, a gap as narrow as this crystal's is often half the real one, or less."]}, "run_times": {"this_property": ["r²SCAN+rVV10 single point with electric field gradients (25 atoms, 4×4×4 k-mesh, spin-polarised): 1.7 min on 16 vCPUs (Intel Xeon).", "r²SCAN+rVV10 single point (25 atoms, 4×4×4 k-mesh, spin-polarised): 74 s on 16 vCPUs (Intel Xeon).", "Together these used 47 vCPU-minutes."]}}